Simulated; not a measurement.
{"formula": "La5GeSi2", "space_group": "I4/mcm", "property": "Bader charges", "method": {"name": "r²SCAN, with Bader's analysis of the density", "program": "our DFT code", "known_error": "In our tests on over 100 crystals, our DFT code's and VASP's mean charges of an element differed by 0.01 e in the median, and by about 0.3 e at most, in perchlorates, where our DFT code's match a calculation with all the electrons."}, "notes": ["A Bader charge is not an oxidation state: in a salt it's usually smaller, and in an alloy it also counts how the atoms share the space.", "Our own script averages the atoms' charges, and gives any maximum of the density on a bond between two like atoms of a non-metal or metalloid to those atoms.", "Electrons between the atoms, as in an electride, count as an atom's unless the density has a maximum there.", "The remaining notes are on the crystal's structure and ground state.", "r²SCAN can give a metal moments that are too large, or that the real one lacks, and can choose the wrong order."], "values": {"mean_charges_e": {"La": 1.04, "Ge": -1.96, "Si": -1.62}, "mean_basin_volumes_Å3": {"La": 27.0, "Ge": 35.2, "Si": 29.1}}, "structure": {"cell": {"a": 8.045, "c": 14.108}, "sites": [["La", "4c", 0, 0, 0], ["La", "16l", 0.1784, 0.6784, 0.1463], ["Ge", "4a", 0, 0, 0.25], ["Si", "8h", 0.3885, 0.8885, 0]], "relaxed_in": "r²SCAN", "starting_structure": "a calculated one from the Alexandria database"}, "ground_state": {"method": "r²SCAN", "program": "our DFT code", "energy_above_hull_meV_per_atom": 3, "magnetic_order": "ferromagnetic"}, "run_times": {"this_property": ["Our DFT code, r²SCAN single point with Bader charges (16 atoms, 200 k-points, spin-polarised): 41 s on 16 vCPUs (AMD EPYC)."]}}